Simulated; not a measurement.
{"formula": "C11H16Cl3N5Pd", "space_group": "P-1", "property": "point defect", "of": {"defect": "Cl vacancy", "site": ["Cl", "2i", 0.3294, 0.4635, 0.284]}, "method": {"name": "HSE06 supercell at one k-point, with the atoms held where r²SCAN+rVV10 left them after a search in PBEsol, and corrected for its size", "program": "VASP 6.6.1, with our DFT code for the band gap and the permittivities, and pydefect 0.10.1 for the correction", "known_error": "Seven anion vacancies' levels were 0.5 eV from measured ones on average."}, "notes": ["Charges from +3 to −1 were calculated, in a supercell of 144 atoms whose images lie 11.0 Å apart. There, at one mean-value k-point, away from Γ, VASP relaxed 16 defect structures with PBEsol, and then, with r²SCAN+rVV10, the best at each charge that the defect held. A relaxation stops, often at its first step in the second functional, once it is predicted to gain under 4 meV more in the first or 8 meV in the second, and that gain is counted. One that runs out of steps may have up to 50 meV left. The size correction (after Kumagai and Oba) uses a static permittivity of 3.1 to 4.5 by axis. Of three sites it is on the one that is lowest at a charge of +1, by 0.10 and 0.22 eV in PBEsol. Its other charges were started only there, and on another site its levels may differ.", "Only the nearest neighbours are listed, so longer bonds may be left out.", "In such a compound of Pd, HSE06's gap may be too wide as well as too narrow, and the levels' depths err with it.", "The remaining notes are on the crystal's structure and ground state.", "In a crystal of molecules, the gap in r²SCAN+rVV10 was typically 35 to 45% narrower than by G₀W₀ in our tests."], "caution": "Some of these results are doubtful; see the notes after them.", "values": {"host_band_gap_eV": 3.86, "stable_charges": [1, 0, -1], "transition_levels": [{"charges": "+1/0", "above_valence_band_eV": 1.28, "below_conduction_band_eV": 2.59}, {"charges": "0/-1", "above_valence_band_eV": 2.75, "below_conduction_band_eV": 1.12}]}, "structure": {"cell": {"a": 8.2, "b": 8.446, "c": 11.504, "alpha": 79.25, "beta": 67.91, "gamma": 82.27}, "sites": [["Pd", "2i", 0.1022, 0.3167, 0.4334], ["C", "2i", 0.0083, 0.2031, 0.9653], ["C", "2i", 0.0507, 0.2225, 0.0675], ["C", "2i", 0.0933, 0.2885, 0.8464], ["C", "2i", 0.1764, 0.3273, 0.0528], ["C", "2i", 0.2137, 0.5765, 0.6358], ["C", "2i", 0.2132, 0.4005, 0.8312], ["C", "2i", 0.2547, 0.4183, 0.9352], ["C", "2i", 0.2668, 0.7812, 0.444], ["C", "2i", 0.3538, 0.8976, 0.1489], ["C", "2i", 0.378, 0.9776, 0.2492], ["C", "2i", 0.461, 0.9243, 0.8058], ["N", "2i", 0.0506, 0.5617, 0.6541], ["N", "2i", 0.1038, 0.803, 0.4496], ["N", "2i", 0.2973, 0.4944, 0.7135], ["N", "2i", 0.3174, 0.6767, 0.5346], ["N", "2i", 0.4004, 0.8562, 0.3515], ["H", "2i", -0.0138, 0.4863, 0.733], ["H", "2i", 0.088, 0.8803, 0.0228], ["H", "2i", 0.0835, 0.8863, 0.3799], ["H", "2i", 0.0711, 0.2626, 0.765], ["H", "2i", 0.2119, 0.3395, 0.1323], ["H", "2i", 0.2454, 0.8181, 0.1894], ["H", "2i", 0.2618, 0.0589, 0.2904], ["H", "2i", 0.3496, 0.5035, 0.9235], ["H", "2i", 0.3284, 0.9898, 0.0765], ["H", "2i", 0.3421, 1.0026, 0.8446], ["H", "2i", 0.4186, 0.5292, 0.7009], ["H", "2i", 0.4427, 0.6861, 0.5293], ["H", "2i", 0.4471, 0.8668, 0.733], ["H", "2i", 0.4737, 0.8241, 0.1039], ["H", "2i", 0.4732, 0.8301, 0.8817], ["H", "2i", 0.4835, 0.151, 0.6345], ["Cl", "2i", 0.0538, 0.889, 0.7851], ["Cl", "2i", 0.2847, 0.1676, 0.5342], ["Cl", "2i", 0.3294, 0.4635, 0.284]], "relaxed_in": "r²SCAN+rVV10", "starting_structure": "a measured one from the Crystallography Open Database"}, "ground_state": {"method": "r²SCAN+rVV10", "program": "our DFT code", "energy_above_hull_meV_per_atom": 199, "magnetic_order": "none"}, "notes_on_the_results": {"notes": ["VASP then ran HSE06 on three of the defect's structures and on the perfect cell, with the atoms held. Those are the states that were stable in r²SCAN or might become so, and the hybrid hasn't tested any other charge. The valence-band top is the perfect cell's highest level, moved by r²SCAN's step from its k-point to the true top, and the gap of 3.9 eV is HSE06's by our DFT code.", "As the Fermi level rises through the gap, the defect's charge goes from +1 to 0, then −1. (+1/0) lies 1.28 eV above the valence-band top and 2.59 eV below the conduction-band bottom. (0/−1) lies 2.75 eV above the valence-band top and 1.12 eV below the conduction-band bottom.", "Counting from the valence-band top, the study from r²SCAN+rVV10's energies, in the same gap, has (+1/0) at 1.33 eV; (0/−1) at 2.39 eV.", "At a charge of +1, its nearest H (at first 2.15 Å away) moves about 0.05 Å inwards, and its nearest Pd (at first 2.32 Å away) moves about 0.2 Å outwards. At a charge of 0, with one unpaired electron and 81% of the atoms' spin on one Pd, its nearest H (at first 2.15 Å away) moves by under 0.05 Å on average, and its nearest Pd (at first 2.32 Å away) moves about 0.15 Å inwards. At a charge of −1, one H atom nearby moves 2.5 Å, into the empty site, and then has 1 Pd at 1.56 Å.", "At a charge of −1, HSE06 leaves a force of 0.8 eV/Å, net of any in the perfect cell, on an atom, so that state might gain up to some tenths of an eV by relaxing.", "The remaining notes are on the crystal's structure and ground state.", "Its volume ends 7% smaller than in the measured structure from which it began. The calculation leaves out thermal and zero-point expansion."]}, "run_times": {"this_property": ["Our DFT code, r²SCAN single point, 2 runs (72 atoms): 17 s (18 k-points) and 48 s (72 k-points) on 16 vCPUs (Intel Xeon).", "Our DFT code, r²SCAN single point with band energies, 4 runs (72 atoms): from 16 s (36 k-points, bands at 4 k-points) to 73 s (18 k-points, bands at 60 k-points) on 16 vCPUs, summing to 3.2 min.", "Our DFT code, HSE06 single point with band energies (72 atoms, 12 k-points, bands at 3 k-points): 5.2 min on 32 vCPUs (Intel Xeon).", "Our DFT code, r²SCAN DFPT Γ-point phonons, permittivity and Born charges with their ground state (72 atoms, 24 k-points, further k-points of its own for the field's response): 7.3 min on 16 vCPUs (Intel Xeon).", "pydefect, finite-size charge corrections, 17 runs: 2 to 4 s each on 4 vCPUs, summing to 38 s.", "Its runs, timed or not, include those on the perfect crystal, and the semilocal search for the defect's structures."]}}